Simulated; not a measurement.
{"formula": "MnGa2S4", "space_group": "I-4", "property": "surface energy and band edges", "of": {"face": "(1 0 1)", "terminations": ["S, with Mn at 0.62 Å, S at 1.25 Å and Ga at 1.83 Å beneath it as cut", "S, with Ga at 0.52 Å, S at 1.05 Å and Ga at 1.73 Å beneath it as cut"]}, "method": {"name": "r²SCAN on a slab", "program": "dft"}, "notes": ["The cut breaks 3.1 Ga–S (2.29 Å) and 3.1 Mn–S (2.42 Å) bonds per nm², for the two new faces together.", "The slab's two sides differ, so its energy and stress are their means, and any pair of numbers is in the order of the terminations.", "The slab is bare and stoichiometric. A learned potential (PET-OMat) chose its cut.", "The remaining notes are on the crystal's structure and ground state.", "r²SCAN can choose the wrong magnetic order, or give one to a crystal that really has none."], "caution": "Some of these results are doubtful; see the notes after them.", "values": {"mean_surface_energy_J_per_m2": null, "ionisation_energy_eV": null, "electron_affinity_eV": null}, "structure": {"cell": {"a": 5.457, "c": 10.281}, "sites": [["Mn", "2a", 0, 0, 0], ["Ga", "2b", 0, 0, 0.5], ["Ga", "2c", 0, 0.5, 0.25], ["S", "8g", 0.2394, 0.24, 0.369]], "relaxed_in": "r²SCAN", "starting_structure": "a calculated one from the Materials Project", "slab": {"atoms": 42, "thickness_A": 28.9, "surface_cell": {"a": 5.46, "b": 6.43, "gamma": 115.1}}}, "ground_state": {"method": "r²SCAN", "program": "dft", "energy_above_hull_meV_per_atom": 0, "magnetic_order": "antiferromagnetic"}, "notes_on_the_results": {"notes": ["As cut, the slab has an electric field inside, from a polar cut or from charge that passes between its sides, and it wasn't relaxed. Another termination of this face needn't have one. Such a field tilts a slab's levels, and makes its energy depend on its thickness. So its figures are unreliable, and none is given as a value.", "The remaining notes are on the crystal's structure and ground state.", "Without a U, the gap in r²SCAN of a compound with moments on an open d shell can be several times too narrow."], "on_the_method": {"known_error": "None applies, since it gives no value."}}, "run_times": {"this_property": ["The learned potential PET-OMat, first guess at the structure, which DFT may not use (14 atoms): 12 s on 4 vCPUs (AMD EPYC).", "The learned potential PET-OMat, screening and relaxations of candidate slabs, 6 runs (at most 96 atoms): from 47 s (1 face) to 3.4 min (13 faces) on 16 vCPUs, summing to 10 min.", "r²SCAN single point, 26 runs (spin-polarised): from 9 s (14 atoms, 48 k-points) to 5.4 min (140 atoms, 4 k-points, cell with vacuum) on 16 vCPUs (AMD EPYC), summing to 42 min.", "r²SCAN single point, 4 runs (spin-polarised, cell with vacuum): from 3.5 min (70 atoms, 45 k-points) to 20 min (140 atoms, 30 k-points) on 32 vCPUs, summing to 34 min.", "r²SCAN single point (14 atoms, 36 k-points, spin-polarised): 20 s on 4 vCPUs (AMD EPYC 9R45).", "r²SCAN relaxation in a fixed cell, 4 runs (4 k-points, spin-polarised, cell with vacuum): from 84 s (56 atoms, 5 steps) to 5.1 min (126 atoms, 5 steps) on 16 vCPUs (AMD EPYC), summing to 11 min.", "r²SCAN single point with band energies, 2 runs (4 k-points, bands at 14 k-points, spin-polarised, cell with vacuum): 5.1 min (84 atoms) and 10 min (126 atoms) on 16 vCPUs (AMD EPYC).", "r²SCAN single point with band energies (14 atoms, 24 k-points, bands at 1 k-point, spin-polarised): 16 s on 4 vCPUs (AMD EPYC).", "HSE06 single point with band energies (14 atoms, 24 k-points, bands at 3 k-points, spin-polarised): 67 s on 16 vCPUs (AMD EPYC).", "HSE06 single point, 2 runs (spin-polarised, cell with vacuum): 48 min (84 atoms, 2 k-points) and 70 min (56 atoms, 4 k-points) on 32 vCPUs.", "Together these used 102 vCPU-hours.", "These runs were for 8 cuts of its faces together."]}}